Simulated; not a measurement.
{"formula": "Li(NH3)BH4", "space_group": "Pnma", "property": "doping limits", "method": {"name": "r²SCAN+rVV10 supercells of the charged native defects, at one k-point, corrected for their size, and set against HSE06's band edges", "program": "VASP 6.6.1, with our DFT code for the band edges and the permittivity, and pydefect 0.10.1 for the correction", "known_error": "Where two crystals' limits differed by 0.75 eV or more, the one with the lower value had reached the higher measured carrier density in 26 of 26 p-type pairs, mostly against three oxides, and 36 of 47 n-type ones, and in wide gaps the limits can be too hopeful by 0.7 eV or more."}, "notes": ["A limit is the Fermi level at which the first of these native defects costs nothing, and says nothing of whether a dopant dissolves or is shallow.", "The remaining notes are on the crystal's structure and ground state.", "The gap in r²SCAN+rVV10 is typically 20 to 30% too narrow, by our tests."], "values": {"host_band_gap_eV": 7.38, "p_type_limit_above_valence_band_eV": null, "n_type_limit_below_conduction_band_eV": null, "growth_for_these_limits": "the one that needs the least gas"}, "structure": {"cell": {"a": 5.673, "b": 4.392, "c": 14.001}, "sites": [["Li", "4c", 0.1235, 0.25, 0.0737], ["B", "4c", 0.0785, 0.25, 0.8998], ["N", "4c", 0.4235, 0.25, 0.15], ["H", "4c", 0.2629, 0.25, 0.9454], ["H", "4c", 0.3876, 0.25, 0.2212], ["H", "4c", 0.408, 0.25, 0.5459], ["H", "8d", 0.0291, 0.0666, 0.3616], ["H", "8d", 0.0714, 0.0261, 0.8487]], "relaxed_in": "r²SCAN+rVV10", "starting_structure": "a calculated one from the Materials Project"}, "ground_state": {"method": "r²SCAN+rVV10", "program": "our DFT code", "energy_above_hull_meV_per_atom": 0, "magnetic_order": "none"}, "notes_on_the_results": {"notes": ["The limits are from vacancies of Li, B, N and H; the vacancies of whole BH₄ and NH₃ groups; interstitial Li, B, N and H; the antisites Li on B, Li on N, Li on H, B on Li, B on N, B on H, N on Li, N on B, N on H, H on Li, H on B and H on N. Of the sites of H, only three were calculated. Net charges are in brackets, with any spin. The elements' usual charges are no guide here, so each is taken with its electrons paired at growing charges of both signs, up to one that is too great for it, and beyond 4 only as far as its ions' full charges lead. One that involves only Li keeps its usual charge, though. Unpaired electrons are tried where one of those states has a level for them. A listed state needn't be the defect's stable one anywhere in the gap, and at a high charge may include carriers that the host traps beside it. A defect that rebuilds its bonds in a way that wasn't calculated may cost less, which would make a limit too hopeful. No group was calculated as an interstitial. The supercell has 160 atoms, and its images lie 10.5 Å apart. There, at one mean-value k-point, away from Γ, VASP relaxed 238 defect structures with PBEsol, and then, with r²SCAN+rVV10, each defect's best at each charge that it held. A relaxation stops, often at its first step in the second functional, once it is predicted to gain under 4 meV more in the first or 8 meV in the second, and that gain is counted. One that runs out of steps may have up to 50 meV left. The size correction (after Kumagai and Oba) uses a static permittivity of 3.2 to 8.5 by axis.", "Aligned by the mean electrostatic potential, HSE06's valence-band top lies 0.70 eV below r²SCAN+rVV10's, and its conduction-band bottom 0.40 eV above r²SCAN+rVV10's, whose gap is 6.28 eV with the supercell's settings. HSE06 can make a gap this wide too narrow, and both limits too hopeful. In our tests the limits were up to 0.7 eV too hopeful in main-group oxides and nitrides, and the gaps fell shortest in salts, while those of titanates and a tantalate were about right. The chemical potentials are bounded by the crystal's competing phases, calculated in our DFT code with r²SCAN+rVV10 at 0 K, and by H₂ and N₂ at 1000 K and 1 bar, with free energies from CODATA and the NIST-JANAF tables. Any lower form of its own formula is ignored.", "p-type limit: not settled, since the atoms didn't settle around interstitial N (3+), which might pin first. The structures that did settle put it at 3.88 eV or more, counted from the valence-band top into the gap. With the Fermi level at that value, interstitial Li (+) costs nothing. This is with chemical potentials, counted from the elements at 0 K, of −0.93 eV for Li, −1.21 eV for B, −1.61 eV for N and −0.03 eV for H, in equilibrium with solid BN from the Materials Project, solid LiH from the Materials Project and solid LiBH₄ from the Materials Project. By these energies the crystal can't form from H₂ and N₂ at 1000 K and 1 bar (−0.71 eV for H and −1.03 eV for N), so the growth that needs the least of those gases is taken, whether or not it is the best. For p-type doping it is usually the worst.", "In that growth, with the Fermi level at the valence-band top, the formation energies, in the order in which the donors would pin it, are −3.88 eV for interstitial Li (+), −3.74 eV for the B vacancy (+), −3.65 eV for the BH₄ vacancy (+), −7.24 eV for Li on B (2+), −3.13 eV for interstitial N (+), −3.10 eV for interstitial H (+), −6.18 eV for N on B (2+), −5.25 eV for Li on N (2+), −2.62 eV for the H vacancy (+), −1.87 eV for the N vacancy (+), −1.79 eV for Li on B (+, spin 1/2), −1.33 eV for N on B (+, spin 1/2), −1.21 eV for Li on N (+, spin 1/2), −2.30 eV for B on Li (2+), −1.09 eV for interstitial B (+), −2.18 eV for interstitial B (2+, spin 1/2), −3.17 eV for interstitial B (3+), −2.06 eV for B on H (2+), 0.79 eV for B on H (+, spin 1/2) and 0.90 eV for B on Li (+, spin 1/2). For a lower form of the H vacancy (+), a lower form of interstitial B (3+), Li on B (4+), Li on N (4+), Li on H (2+), B on Li (4+), B on N (2+), a lower form of B on H (2+), B on H (3+), N on Li (2+), N on Li (4+), N on B (4+), N on H (2+), N on H (4+), H on Li (2+), H on B (2+) and H on N (2+) there is only a rough estimate from PBEsol, by which each would pin the Fermi level later. Interstitial Li (+) has 6 H at 2.04 to 2.48 Å and 2 B at 2.25 to 2.46 Å.", "n-type limit: not settled, since the whole cell rearranged around one form of interstitial H (−) and one form of H on Li (2−), which might pin first. The structures that did settle put it at 1.02 eV or more, counted from the conduction-band bottom into the gap. With the Fermi level at that value, the Li vacancy (−) costs nothing. This is in the same growth.", "In that growth, with the Fermi level at the conduction-band bottom, the formation energies, in the order in which the acceptors would pin it, are −1.02 eV for the Li vacancy (−), −0.69 eV for the N vacancy (−), −0.62 eV for interstitial H (−), −0.51 eV for the H vacancy (−), −0.79 eV for Li on N (2−), −0.29 eV for interstitial N (−), −0.25 eV for the B vacancy (−), −0.47 eV for B on N (2−), −0.39 eV for Li on B (2−), −0.09 eV for N on H (2−), 0.54 eV for the B vacancy (3−), 0.45 eV for the NH₃ vacancy (2−), 0.25 eV for the NH₃ vacancy (−, spin 1/2), 0.64 eV for the B vacancy (2−, spin 1/2), 0.66 eV for H on B (2−), 0.46 eV for B on N (−, spin 1/2), 1.07 eV for N on B (2−), 0.68 eV for N on B (−, spin 1/2), 0.83 eV for Li on H (−, spin 1/2), 0.85 eV for Li on N (−, spin 1/2), 2.12 eV for Li on H (2−), 1.08 eV for the BH₄ vacancy (−), 2.25 eV for H on Li (2−), 2.48 eV for B on H (2−), 1.32 eV for H on B (−, spin 1/2), 1.40 eV for H on Li (−, spin 1/2), 1.47 eV for Li on B (−, spin 1/2), 2.05 eV for N on H (−, spin 1/2) and 2.86 eV for B on H (−, spin 1/2). Where a defect costs more at a greater charge, by these energies it never takes that charge with the Fermi level in the gap. For a lower form of the B vacancy (−), a lower form of the B vacancy (3−), the N vacancy (3−), interstitial B (−), interstitial B (3−), interstitial N (3−), B on Li (2−), B on Li (4−), N on Li (2−), a lower form of H on B (2−) and H on N (2−) there is only a rough estimate from PBEsol, by which each would pin the Fermi level later. Around the Li vacancy (−), its 6 nearest H (at first 1.96 to 2.24 Å away) move by up to 0.3 Å outwards, and its nearest N (at first 2.01 Å away) moves about 0.2 Å outwards.", "The B vacancy (3+), the B vacancy (2+), the N vacancy (3+), the N vacancy (2+), the H vacancy (3+), the H vacancy (2+), the BH₄ vacancy (3+), the BH₄ vacancy (2+), the NH₃ vacancy (2+), the NH₃ vacancy (+), interstitial H (3+), interstitial H (2+), Li on H (4+), Li on H (3+), B on N (4+), B on H (4+), H on Li (4+), H on Li (3+), H on B (4+) and H on N (4+) are left out, since each doesn't hold that charge here, and takes electrons from the valence band or from distant atoms. The H vacancy (3−), the H vacancy (2−), the BH₄ vacancy (3−), the BH₄ vacancy (2−), the NH₃ vacancy (4−), interstitial H (3−), interstitial H (2−), Li on B (4−), Li on B (3−), Li on N (4−), Li on H (4−), B on N (4−), B on H (4−), N on Li (4−), N on B (4−), N on H (4−), N on H (3−), H on Li (4−), H on B (4−), H on B (3−) and H on N (4−) are left out, since each doesn't hold that charge here, and gives electrons to the conduction band or to distant atoms. Whether a defect holds a charge was tested only in PBEsol or r²SCAN, so a state that is left out might be held with the Fermi level between r²SCAN's band edge and HSE06's. One of the runs for each of N on B (4+), N on H (2+) and N on H (4+) gave no usable energy, so a cheaper form may have been missed. A hole or an electron in a wide orbital that is made of a band's own states is taken to move with that band's edge from r²SCAN to HSE06. The formation energies above include that change, which is 0.40 eV for the B vacancy (2−, spin 1/2), 0.80 eV for Li on H (2−), 0.80 eV for H on Li (2−) and 0.40 eV for H on Li (−, spin 1/2)."]}, "run_times": {"this_property": ["Our DFT code, r²SCAN single point (40 atoms, 24 k-points): 7 s on 4 vCPUs (Intel Xeon 6975P-C).", "Our DFT code, r²SCAN single point (40 atoms, 112 k-points): 5 s on 16 vCPUs (AMD EPYC).", "Our DFT code, r²SCAN single point with band energies, 3 runs (40 atoms): from 12 s (64 k-points, bands at 4 k-points) to 17 s (24 k-points, bands at 78 k-points) on 4 vCPUs, summing to 42 s.", "Our DFT code, HSE06 single point (40 atoms, 18 k-points): 31 s on 16 vCPUs (AMD EPYC).", "Our DFT code, r²SCAN DFPT Γ-point phonons, permittivity and Born charges with their ground state (40 atoms, 24 k-points, further k-points of its own for the field's response): 2.1 min on 4 vCPUs (Intel Xeon Platinum 8488C).", "pydefect, finite-size charge corrections, 284 runs: 2 to 5 s each on 4 vCPUs, summing to 14 min.", "Our DFT code, r²SCAN DFPT permittivity and Born charges with their ground state (40 atoms, 24 k-points, further k-points of its own for the field's response): 15 s on 4 vCPUs (Intel Xeon 6975P-C).", "Our DFT code, RPA@r²SCAN dielectric matrix at one q-point with its ground state (40 atoms, 4 k-points, 1,455 empty bands, 150 eV screening cutoff): 45 s on 16 vCPUs (AMD EPYC).", "Our DFT code, DD-RSH-CAM single point (40 atoms, 18 k-points): 43 s on 16 vCPUs (Intel Xeon).", "Its runs, timed or not, include those on the perfect crystal, and any on an element, but not those behind its hull of competing phases."]}}